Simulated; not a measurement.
{"formula": "TaRuRhIn", "space_group": "F-43m", "property": "magnetic moments under pressure", "method": {"name": "r²SCAN, from cells of slightly less and more volume with the shape and atoms relaxed, at 0 K", "program": "dft", "known_error": "In our tests of r²SCAN on three strongly magnetic metals, the net moment's fall with pressure was within 12% of the measured one in two of them, but three times too small in YFe₂, and in 29 crystals whose d ln m/d ln V was 1 or more, another meta-GGA found no magnetic order in half, and typically differed by a factor of two in the rest."}, "notes": ["The values leave out spin–orbit coupling.", "The remaining notes are on the crystal's structure and ground state.", "The magnetic orders were compared without spin–orbit coupling, which is strong on Ru and Rh, and can change which is lowest."], "caution": "The crystal's structure or ground state is in some doubt; see the notes after the results.", "values": {"log_moment_slope_with_log_volume": 2.55, "hydrostatic_bulk_modulus_GPa": 223}, "structure": {"cell": {"a": 6.357}, "sites": [["Ta", "4a", 0, 0, 0], ["Ru", "4c", 0.25, 0.25, 0.25], ["Rh", "4d", 0.75, 0.75, 0.75], ["In", "4b", 0.5, 0.5, 0.5]], "relaxed_in": "r²SCAN", "starting_structure": "a calculated one from the Alexandria database"}, "ground_state": {"method": "r²SCAN", "program": "dft", "energy_above_hull_meV_per_atom": 68, "magnetic_order": "ferromagnetic"}, "notes_on_the_results": {"notes": ["With 2% less and more volume (steps of 0.02 in ln V), and the shape and atoms relaxed, in the same magnetic order, the pressure changes by +4.66 and −4.25 GPa, which is a bulk modulus of 223 GPa.", "The integral of the spin density's size, which is 0.26 μB per atom, changes by −5.54% when squeezed and by +4.67% when stretched, so d ln m/d ln V is 2.55. The net moment changes by −0.043 and +0.033 μB per formula unit.", "The remaining notes are on the crystal's structure and ground state.", "DFT often gives a metal weak moments that the real one lacks, so this one's may not be real."]}, "run_times": {"this_property": ["r²SCAN relaxation in a fixed cell, 3 runs (4 atoms, 15×15×15 k-mesh, spin-polarised, 1 step): 13 to 15 s each on 16 vCPUs (Intel Xeon), summing to 42 s."]}}